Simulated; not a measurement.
{"formula": "LaY2Al2", "space_group": "P4/mbm", "property": "Bader charges", "method": {"name": "r²SCAN, with Bader's analysis of the density", "program": "our DFT code", "known_error": "In our tests on over 100 crystals, our DFT code's and VASP's mean charges of an element differed by 0.01 e in the median, and by about 0.3 e at most, in perchlorates, where our DFT code's match a calculation with all the electrons."}, "notes": ["A Bader charge is not an oxidation state: in a salt it's usually smaller, and in an alloy it also counts how the atoms share the space.", "Our own script averages the atoms' charges, and gives any maximum of the density on a bond between two like atoms of a non-metal or metalloid to those atoms.", "Electrons between the atoms, as in an electride, count as an atom's unless the density has a maximum there."], "caution": "The crystal's structure or ground state is in some doubt; see the notes after the results.", "values": {"mean_charges_e": {"La": 0.55, "Y": 1.29, "Al": -1.57}, "mean_basin_volumes_Å3": {"La": 31.3, "Y": 19.7, "Al": 32.8}}, "structure": {"cell": {"a": 8.583, "c": 3.699}, "sites": [["La", "2a", 0, 0, 0], ["Y", "4h", 0.1798, 0.6798, 0.5], ["Al", "4g", 0.3873, 0.8873, 0]], "relaxed_in": "r²SCAN", "starting_structure": "a calculated one from the Alexandria database"}, "ground_state": {"method": "r²SCAN", "program": "our DFT code", "energy_above_hull_meV_per_atom": 71, "magnetic_order": "antiferromagnetic"}, "notes_on_the_results": {"notes": ["The remaining notes are on the crystal's structure and ground state.", "DFT often gives a metal weak moments that the real one lacks, so this one's may not be real."]}, "run_times": {"this_property": ["Our DFT code, r²SCAN single point with Bader charges, 2 runs (10 atoms, 350 k-points, spin-polarised): 33 to 35 s each on 16 vCPUs (AMD EPYC)."]}}